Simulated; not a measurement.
{"formula": "RbAu", "space_group": "Pm-3m", "property": "large polarons", "method": {"name": "r²SCAN, by Fröhlich's model and Feynman's solution of it, from the band masses, the Born charges and the vibrations at Γ", "program": "dft", "known_error": "In our tests on six simple semiconductors and halides, the electrons' coupling lay within 20% of the value that follows from measurements in five (listed by Devreese, arXiv:cond-mat/0004497) and was half of it in CuCl (whose measured phonon we took from memory), and holes, edges of d or f bands and compounds of Pb, Bi or Po weren't tested."}, "notes": ["Spin–orbit coupling is left out. Where an edge is made of the levels of Au, other than s levels, it can change that carrier's mass severalfold, and the other values change with the mass.", "Masses are in electron masses, at the polar phonons' energy from each band edge, and α is the Fröhlich coupling. The model leaves out short-range forces, which can trap a carrier whatever its α.", "The remaining notes are on the crystal's structure and ground state.", "A real form can lie above another if it is made at high pressure or temperature. DFT can also misrank two forms, as r²SCAN puts rutile above anatase, and hcp Co above bcc.", "In an intermetallic compound, boride, carbide or silicide of a transition metal, the gap in r²SCAN can be too wide as well as too narrow."], "caution": "Some of these results are doubtful; see the notes after them.", "values": {"electron_frohlich_coupling": 1.29, "electron_polaron_binding_meV": 15, "electron_polaron_mass_m_e": 0.34, "hole_frohlich_coupling": 1.01, "hole_polaron_binding_meV": 11, "hole_polaron_mass_m_e": 0.22, "mean_longitudinal_polar_phonon_meV": 11}, "structure": {"cell": {"a": 4.098}, "sites": [["Rb", "1a", 0, 0, 0], ["Au", "1b", 0.5, 0.5, 0.5]], "relaxed_in": "r²SCAN", "starting_structure": "a measured one from the Crystallography Open Database"}, "ground_state": {"method": "r²SCAN", "program": "dft", "energy_above_hull_meV_per_atom": 24, "magnetic_order": "none"}, "notes_on_the_results": {"notes": ["ε∞ is 5.39 and ε₀ is 8.48, and 1/ε∞ − 1/ε₀, as a mean over directions, is 0.0675. The longitudinal polar modes that screen most lie at about 11 meV.", "Electrons, at X: the conductivity mass is 0.26, and α uses ⟨√m⟩² = 0.30. Summed over the polar modes, α is 1.29, and with a mean phonon of 11 meV the length √(ħ/2mω) is 34.0 Å. The polaron is bound by 14.5 meV, and its mass is 0.34. With the band's anisotropy, the coupling is taken to add to the polaron's mass as α = 1.52 would in a round band. By direction and band, the masses run from about 0.13 to 0.51 or more, so one mass stands for them only roughly.", "Holes, at R: the conductivity mass is 0.18, and α uses ⟨√m⟩² = 0.18. Summed over the polar modes, α is 1.01, and with a mean phonon of 11 meV the length √(ħ/2mω) is 43.1 Å. The polaron is bound by 11.4 meV, and its mass is 0.22.", "With so narrow a calculated gap, ε∞ and a light band's mass can be far off, and the polarons' values with them.", "The remaining notes are on the crystal's structure and ground state.", "The crystal lies 24 meV per atom above another structure of this formula, one from Alexandria in space group Cmcm."]}, "run_times": {"this_property": ["r²SCAN DFPT Γ-point phonons, permittivity and Born charges with their ground state (2 atoms, 256 k-points, 9×9×9 k-mesh for the density and further k-points of its own for the field's response): 19 s on 4 vCPUs (AMD EPYC).", "r²SCAN single point with band energies, 2 runs (2 atoms, 128 k-points): 6 s (bands at 56 k-points) and 6 s (bands at 49 k-points) on 4 vCPUs (AMD EPYC).", "Together these used 2.1 vCPU-minutes."]}}